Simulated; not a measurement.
{"formula": "Ca2CeHfP4", "space_group": "P2/m", "property": "electric field gradients and quadrupole couplings", "method": {"name": "r²SCAN", "program": "dft", "known_error": "In our tests on 74 crystals, 83 quadrupole couplings of various elements lay typically 10% from the measured ones, and within 25% four times in five, though small ones can be far off."}, "notes": ["The gradients are for atoms at rest. Vzz is the tensor's principal value of largest size. A coupling is the size of eQVzz/h, for the isotope's tabulated quadrupole moment Q (Stone, IAEA, INDC(NDS)-0833, 2021). A site's number counts its element's sites in the structure's order.", "Spin–orbit coupling is left out, which can move the gradients at and beside Ce and Hf. In our tests it moved some heavy elements' by next to nothing, and Bi's in Bi₂Se₃ by over half.", "The remaining notes are on the crystal's structure and ground state.", "r²SCAN leaves the 4f electron of trivalent Ce at the Fermi level, which can make an insulator a metal. A partly filled 4f shell has several states in r²SCAN, and a calculation can end in one that is up to 0.1 eV per atom above the lowest."], "caution": "Some of these results are doubtful; see the notes after them.", "structure": {"cell": {"a": 6.907, "b": 3.987, "c": 7.004, "beta": 108.99}, "sites": [["Ca", "1a", 0, 0, 0], ["Ca", "1e", 0.5, 0.5, 0], ["Ce", "1f", 0, 0.5, 0.5], ["Hf", "1g", 0.5, 0, 0.5], ["P", "2m", 0.2574, 0, 0.7286], ["P", "2n", 0.2708, 0.5, 0.2767]], "relaxed_in": "r²SCAN", "starting_structure": "a calculated one from the Alexandria database"}, "values": {"sites": {"Ca1": {"Vzz_1e21_V_per_m2": -0.39, "asymmetry": 0.87, "Vzz_axis": "at 54° to its shortest bond (to P)", "isotope": "43Ca", "quadrupole_coupling_size_MHz": 0.386, "highest_NQR_line_MHz": 0.076}, "Ca2": {"Vzz_1e21_V_per_m2": -0.5, "asymmetry": 0.63, "Vzz_axis": "at 64° to its shortest bond (to P)", "isotope": "43Ca", "quadrupole_coupling_size_MHz": 0.489, "highest_NQR_line_MHz": 0.1}, "Ce": {"Vzz_1e21_V_per_m2": null}, "Hf": {"Vzz_1e21_V_per_m2": -5.39, "asymmetry": 0.09, "isotope": "177Hf", "quadrupole_coupling_size_MHz": 439, "highest_NQR_line_MHz": 94.0}, "P1": {"Vzz_1e21_V_per_m2": 1.2, "asymmetry": 0.7}, "P2": {"Vzz_1e21_V_per_m2": -1.39, "asymmetry": 0.42}}}, "ground_state": {"method": "r²SCAN", "program": "dft", "energy_above_hull_meV_per_atom": 20, "magnetic_order": "none"}, "notes_on_the_results": {"notes": ["In 10²¹ V/m², Vzz comes out as +3.3 (asymmetry 0.13) at Ce. That isn't given as a value, since the f shell may be partly filled, and this calculation can't be relied on for which of its orbitals are filled.", "Where the asymmetry is near 1, Vzz's sign and axis say little.", "The remaining notes are on the crystal's structure and ground state.", "In r²SCAN, a gap as narrow as this crystal's is often half the real one, or less.", "Its Ce comes out tetravalent, with no moment, which is doubtful in a compound without N, O, F or Cl: in our tests Ce was trivalent in all 30 such compounds that had a gap and a measured structure, though most of their formulas ask for that. So the real crystal, if it exists, may have moments on Ce, and then a narrower gap or none, whatever the method's usual error."]}, "run_times": {"this_property": ["r²SCAN single point with electric field gradients (8 atoms, 240 k-points): 41 s on 4 vCPUs (Intel Xeon)."]}}